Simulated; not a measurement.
{"material": "amorphous Si₉₅B₅ oxynitride with 59% N", "nominal_atomic_percent": {"B": 1.98, "N": 35.63, "O": 24.76, "Si": 37.62}, "how_its_cells_were_made": "The learned potential PET-MAD-S 1.6 cooled 6 melts of about 101 atoms (starting temperature 4000 to 4400 K) at 110 to 120 K/ps, with its pressure corrected to DFT's, to 45% of their starting temperature, and then to 300 K in a few ps. VASP, in r²SCAN+rVV10 without spin, then relaxed each glass's atoms and volume at 0 K. Springs kept the hot anions from pairing. So fast a quench leaves more disorder than a real glass has, and the composition may really crystallise or unmix.", "cell": "Number 4 of 6. One cell's values scatter about the glass's.", "atoms_in_the_cell": {"B": 2, "N": 36, "O": 25, "Si": 38}, "structure": {"method": "A learned potential's quench, last relaxed in r²SCAN+rVV10 by our DFT code.", "cubic_cell_side_angstrom": 10.504, "positions_angstrom": {"B": [[3.4, 7.4, 2.35], [5.7, 4.21, 7.42]], "N": [[2.26, 10.02, 8.41], [3.44, 1.78, 1.24], [5.76, 2.57, 10.37], [4.47, 2.79, 4.16], [9.9, 3.52, 9.2], [4.62, 6.99, 1.69], [1.04, 9.27, 3.46], [10.07, 3.44, 6.2], [3.61, 4.17, 0.0], [8.66, 9.02, 9.64], [5.95, 0.86, 5.25], [3.41, 7.76, 3.77], [3.34, 0.14, 3.69], [7.21, 3.42, 4.82], [0.78, 5.76, 10.17], [6.06, 5.53, 10.43], [1.07, 1.42, 2.75], [7.76, 7.46, 7.36], [1.91, 9.96, 1.0], [0.81, 8.32, 9.68], [3.18, 5.24, 5.19], [2.23, 3.95, 2.68], [3.81, 0.71, 6.39], [0.05, 0.64, 9.7], [3.27, 2.09, 8.88], [2.23, 6.96, 7.73], [5.14, 0.23, 9.84], [5.61, 4.39, 2.25], [8.68, 4.56, 0.98], [6.01, 8.01, 9.63], [10.38, 0.78, 5.15], [9.11, 0.04, 2.8], [8.65, 6.6, 10.06], [7.25, 2.27, 2.47], [4.29, 4.65, 7.81], [9.72, 3.53, 3.43]], "O": [[4.39, 6.95, 6.36], [10.12, 8.11, 1.47], [8.6, 5.55, 5.36], [8.14, 1.53, 6.45], [6.83, 4.95, 7.31], [9.42, 2.14, 1.0], [7.26, 6.61, 2.09], [3.42, 7.04, 9.9], [1.74, 4.28, 7.93], [1.41, 1.78, 7.15], [9.54, 10.18, 7.45], [4.31, 8.98, 7.66], [1.24, 2.95, 0.39], [6.33, 10.07, 7.67], [6.5, 10.05, 3.01], [7.92, 1.15, 9.07], [5.82, 2.85, 7.13], [9.58, 5.51, 7.7], [8.1, 9.67, 5.26], [5.49, 9.01, 5.31], [7.29, 0.26, 0.78], [5.61, 6.24, 4.15], [2.36, 8.99, 5.88], [2.19, 7.43, 1.73], [1.69, 2.92, 4.79]], "Si": [[7.61, 5.84, 0.7], [9.1, 0.01, 8.98], [0.86, 3.01, 3.21], [3.16, 3.8, 8.79], [6.66, 9.89, 4.58], [8.9, 4.0, 4.95], [3.33, 5.81, 6.92], [8.14, 5.95, 6.91], [4.27, 1.62, 10.23], [2.73, 1.0, 7.68], [0.02, 0.22, 3.5], [5.41, 9.39, 8.89], [6.67, 1.14, 10.12], [2.55, 9.16, 4.27], [5.33, 4.1, 0.51], [9.02, 0.23, 6.05], [0.59, 2.14, 5.85], [2.63, 3.32, 1.12], [4.94, 6.91, 10.47], [1.32, 9.96, 9.85], [0.0, 4.16, 7.73], [5.79, 6.1, 2.56], [9.78, 7.96, 10.39], [8.68, 3.16, 2.0], [9.8, 5.04, 10.14], [5.16, 10.09, 6.53], [1.78, 6.88, 9.48], [2.65, 8.62, 7.42], [2.5, 0.65, 2.14], [6.78, 2.23, 5.98], [4.19, 6.65, 4.79], [6.13, 3.2, 3.43], [10.42, 2.25, 10.25], [4.24, 1.17, 4.75], [7.67, 7.76, 8.94], [7.66, 0.52, 2.3], [1.1, 8.64, 1.88], [3.09, 3.86, 4.21]]}}, "density": {"method": "The volume that VASP's r²SCAN+rVV10 gave after the learned potential's quench.", "known_error": "It was 4% from the measured density (root mean square) in 45 oxide glasses and dense films.", "g_per_cm3": 2.86}, "thermal_conductivity": {"method": "Calculated by the harmonic theory of Allen and Feldman, in r²SCAN+rVV10 without spin, by our plane-wave PAW DFT code. That relaxed the cell's atoms again at its volume, to 0.003 eV/Å, and found its force constants by perturbation theory, at 500 eV and Γ. They were interpolated to 4×4×4 wavevectors, with the long-ranged forces of the Born charges. A mode's diffusivity sums its couplings to the others by the heat flux, and we gave that sum's delta function a Gaussian's standard deviation of 1.8 meV, which is four spacings of the lower half of the modes. The modes have Bose–Einstein statistics, and the structure is frozen at every temperature. Anharmonicity, the long free paths of sound waves, any electrons' heat and a film's interfaces are left out.", "known_error": "It usually reads low, and it failed its check on films. For about 55 bulk oxide glasses at room temperature, it gave a median 0.8 of the measured value, and 0.65 to 1.1 for eight in ten. About a quarter of those were measured as diffusivities, which we multiplied by our own heat capacities. For 19 oxide and nitride films the median was 0.8 too, but that range was 0.5 to 1.6, and it predicted the changes between one laboratory's films no better than assuming none. In–Zn and In–Ga–Zn oxides read 0.45 to 0.75, and no oxide of Hf or Zr could be checked. Other temperatures are nearly unchecked, and the cold values can be much lower still, as Si₃N₄'s was at 100 K.", "cautions": ["Some of these results are doubtful; see the notes after them."], "at_300_k_w_per_m_k": 1.21, "along_x_y_and_z_at_300_k_w_per_m_k": [1.27, 1.05, 1.3], "by_temperature_w_per_m_k": {"100 K": 0.457, "150 K": 0.727, "200 K": 0.933, "250 K": 1.09, "300 K": 1.21, "400 K": 1.37, "500 K": 1.47, "600 K": 1.53}, "notes_on_the_results": {"cautions": ["In this cell, halving or doubling the Gaussian changes the value at 100 K by 14%."]}}, "dielectric_response": {"method": "Perturbation theory in r²SCAN+rVV10 by our DFT code, on a shifted 2×2×2 mesh, with the ions' part from the harmonic modes at Γ. One soft mode can dominate that part in a cell.", "known_error": "These weren't themselves checked against measurements. In 356 oxide cells both constants were a median 2% above those of a method in VASP, whose static constant erred by about 25% against measured oxides. That one was 1.6 to 1.8 times too high for five of nine films with much La or Zr, and only 0.4 to 0.6 of the four highest measured constants, those of Nb₂O₅, SrTa₂O₆, LaLuO₃ and a bismuth borate.", "electronic_dielectric_constant": 3.36, "static_dielectric_constant": 7.15, "mean_born_charges_e": {"B": 2.26, "N": -2.28, "O": -1.87, "Si": 3.27}}, "run_times": ["r²SCAN+rVV10 relaxation, perturbation theory with a field and Allen–Feldman sums in our DFT code (101 atoms): 447 s on 16 vCPUs (AMD EPYC)."]}